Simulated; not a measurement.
{"title": "On bare wurtzite ZnO(10-10), one Zn atom takes 2 Cl and then 1 py", "sort": "ligand addition", "process": "A model of a step in thermal atomic layer etching. Materials and reagents are varied systematically, so this pair needn't be a known or workable etch.", "surface": "bare wurtzite ZnO(10-10). The reacting atom is one of the top Zn atoms, chosen for its low coordination. It starts with 3 O as neighbours.", "notation": "Each energy is that of its equation's right side less the left, so it's negative where energy is released. What isn't in square brackets is a gas. py is pyridine.", "series": [{"series": "On oxides, a metal atom takes 2 Cl and then 1 py", "what_changes": "the surface", "here": "bare wurtzite ZnO(10-10)"}, {"series": "On bare wurtzite ZnO(10-10), one Zn atom takes 2 Cl and then 1 of a neutral base", "what_changes": "the ligand", "here": "py"}, {"series": "On bare wurtzite ZnO(10-10), one Zn atom takes 2 Cl and then one py after another", "what_changes": "their number", "here": 1}], "method": {"slab": "The slab was cut from the bulk crystal, with 4 bilayers, of which the lowest 2 are held. Its back is bare and relaxed. For this record DFT relaxed all but the 64 held atoms of the slab's 128 (Zn₆₄O₆₄), in a periodic cell of 12.23 by 12.23 Å at 116° (1.34 nm²) that is 30 Å high.", "dft": "Plane-wave PAW DFT in our DFT code, with a cutoff of 570 eV (around which the plane waves fade out), the Γ point alone, Gaussian smearing of 0.02 eV and a dipole correction. Each gas is one molecule in a box, at the same cutoff. Structures were converged on r²SCAN+rVV10's own forces, to 0.03 eV/Å unless a doubt says otherwise, by our optimiser, in which a learned potential only chooses the next point. Each energy is then a single point with a search for lower electronic states, magnetic ones included. The values in HSE06-D3(BJ), rev-vdW-DF2, RPBE and ωB97M-V are such single points on r²SCAN+rVV10's structures, and not those methods' own minima or saddles. RPBE has no dispersion term, so can put a state that dispersion binds, as it does a large adsorbed molecule, far too high.", "search": "Each changed surface was searched with the potential PET-MAD-S 1.6, learned from r²SCAN without spin, with D3(BJ) added, in 480 to 720 relaxations from random starts, short hot dynamics, ligands placed anew, hops of anions and hops of protons. Only forms in which every ligand is whole and bonded to the reacting atom, and no other metal atom has moved by over 1.6 Å, were counted. Those counts include a deeper search, from new starts and with more moves of anions, for the surface with 2 Cl on its Zn atom and 2 H on its O atoms, the surface with 2 Cl and 1 py on its Zn atom and 2 H on its O atoms and the surface without its Zn atom and with 2 H in its place. Some of its starts had the Cl and OH where other ligands' searches had put them. The vacancy was also searched without the limit on moves, which gained 0.1 eV at most. Molecules' shapes and spins were searched with the learned potential OrbMol-v2. DFT relaxed the lowest one or few of each, and its own lowest is given. A lower form may exist.", "crystal": "The bulk crystal is ZnO in the space group P6_3mc, relaxed in r²SCAN+rVV10, with a 7×7×4 mesh of k-points."}, "known_errors": ["This sort of step hasn't been checked against measurements on surfaces.", "A search with twice the effort and another seed led DFT to a form of one of the changed surfaces over 0.1 eV lower in 11 of 46 repeated cases (by up to 1.33 eV). Those repeats were made without any deeper search. On halides, slabs with 1.5 to 2.1 times the atoms changed 12 cases' energies by 0.076 eV on average (2.1% of their mean size), and by at most 0.22. VASP, on the same structures and where it found the same total moments, changed 26 cases' energies by 0.035 eV on average (1.3% of their mean size), and by at most 0.18. A finer k-mesh changed 24 cases' energies by 0.007 eV on average (0.2% of their mean size), and by at most 0.08.", "With two or more ligands on the atom, one search alone can miss a far lower form. ", "Molecules and crystals passed our check of the changes between like cases, against measured or tabulated enthalpies, which include the vibrations that these energies lack. r²SCAN+rVV10's mean errors, with their shares of the enthalpies' mean size, were 0.17 eV (5%) for 19 sublimations of halides, 0.10 eV (9%) for 13 gaseous dimers and adducts, 0.31 eV (33%) for 9 gas reactions that each exchange two to four F for Cl (half of it from InF₃ alone) and 0.33 eV (35%) for 4 reactions that form gaseous acetylacetonates. In the first two groups its values mostly lie above the enthalpies. On r²SCAN+rVV10's structures the four shares were 4, 8, 50 and 52% in HSE06-D3(BJ); 11, 10, 39 and 46% in rev-vdW-DF2; 43, 42, 41 and 53% in RPBE; 4, 5, 35 and 24% in ωB97M-V.", "Energies are electronic ones, extrapolated to no smearing, with no zero-point, thermal or entropy terms and no spin–orbit coupling. They hold for this slab and coverage, and the slab's size wasn't varied for this case.", "These are differences between minima. No barrier was calculated, nor any decomposition of the ligands, and each gas is the one written molecule, though some would condense or form larger ones."], "values": [{"quantity": "energy to take up the last ligand", "definition": "[the surface with 2 Cl on its Zn atom and 2 H on its O atoms] + pyridine → [the surface with 2 Cl and 1 py on its Zn atom and 2 H on its O atoms]", "eV": {"r²SCAN+rVV10": -1.32, "HSE06-D3(BJ)": -1.32, "rev-vdW-DF2": -1.2, "RPBE": -0.3, "ωB97M-V": -1.29}, "agreement": "The 4 methods with dispersion agree on the sign, and span 0.12 eV, or 9% of r²SCAN+rVV10's value. RPBE, without dispersion, has the same sign as r²SCAN+rVV10."}, {"quantity": "energy for the atom to leave with its ligands", "definition": "[the surface with 2 Cl and 1 py on its Zn atom and 2 H on its O atoms] → [the surface without its Zn atom and with 2 H in its place] + ZnCl₂(py)", "eV": {"r²SCAN+rVV10": 3.24, "HSE06-D3(BJ)": 3.27, "rev-vdW-DF2": 2.71, "RPBE": 1.03, "ωB97M-V": 3.22}, "agreement": "The 4 methods with dispersion agree on the sign, and span 0.56 eV, or 17% of r²SCAN+rVV10's value. RPBE, without dispersion, has the same sign as r²SCAN+rVV10."}, {"quantity": "energy of the whole removal from this site", "definition": "[the starting surface] + 2 HCl + pyridine → [the surface without its Zn atom and with 2 H in its place] + ZnCl₂(py)", "eV": {"r²SCAN+rVV10": -2.32, "HSE06-D3(BJ)": -2.32, "rev-vdW-DF2": -2.27, "RPBE": -2.33, "ωB97M-V": -2.38}, "agreement": "The 4 methods with dispersion agree on the sign, and span 0.11 eV, or 5% of r²SCAN+rVV10's value. RPBE, without dispersion, has the same sign as r²SCAN+rVV10."}, {"quantity": "energy of the whole removal from the bulk crystal", "definition": "[one Zn atom's share of the bulk crystal] + 2 HCl + pyridine → ZnCl₂(py) + H₂O", "eV": {"r²SCAN+rVV10": -1.07, "HSE06-D3(BJ)": -1.16, "rev-vdW-DF2": -1.16, "RPBE": -1.57, "ωB97M-V": -1.12}, "agreement": "The 4 methods with dispersion agree on the sign, and span 0.09 eV, or 8% of r²SCAN+rVV10's value. RPBE, without dispersion, has the same sign as r²SCAN+rVV10."}], "notes": ["With 2 Cl, a ligand is mainly bonded to a neighbouring Zn atom.", "In the search for the surface with 2 Cl and 1 py on its Zn atom and 2 H on its O atoms, the learned potential met a form 0.38 eV below its own lowest, in which a ligand was no longer bonded to the reacting atom, and which DFT didn't calculate. That form was passed over, so the state may be metastable.", "With 2 Cl and 1 py, the Zn atom has moved 6.7 Å from its site, and is already partly removed."], "states": {"about": "All of these are r²SCAN+rVV10's, unless a key names another method. An atom's number is its place in the cell, and a bonded neighbour is any atom within about 1.3 times the sum of the covalent radii. A slab's gap and edges are those of the whole thin slab at its k-points, surface states and underside included, so they aren't the material's own. Where a molecule has no bound empty level, its LUMO is a state of its box. The dipole is the whole cell's, and is positive where its positive end is on top. Numbers differ from state to state. Positions are those of the reacting atom, its ligands and their bonded neighbours, or of the atoms around a vacancy, with the vacuum along +z.", "each": [{"state": "the starting surface", "formula": "Zn₆₄O₆₄", "bonded_neighbours_Å": {"Zn115": "O123 1.84, O107 1.91, O110 1.91"}, "bonds_that_tie_it_to_the_surface_Å": {"Zn115": [1.84, 1.91, 1.91]}, "bader_charges_e": {"Zn115": 1.25}, "gap_eV": {"r²SCAN+rVV10": 1.26, "HSE06-D3(BJ)": 2.55}, "band_edges_from_the_vacuum_eV": {"r²SCAN+rVV10": {"highest_filled": -5.91, "lowest_empty": -4.65}, "HSE06-D3(BJ)": {"highest_filled": -6.72, "lowest_empty": -4.17}}, "dipole_e_Å": -0.02, "positions_Å": "O107 -3.77 9.94 14.35; O110 -5.47 7.20 14.35; Zn115 -3.92 8.13 14.97; O123 -2.39 7.18 15.32"}, {"state": "the surface with 2 Cl on its Zn atom and 2 H on its O atoms", "formula": "Zn₆₄H₂O₆₄Cl₂", "other_starts_relaxed_by_dft_lie_higher_by_eV": [0.0, 0.19, 0.19], "bonded_neighbours_Å": {"Zn115": "O110 1.98, O107 2.01, O123 2.13, Cl131 2.35, Cl129 2.73", "H130": "O123 0.97", "H132": "O126 0.97"}, "bonds_that_tie_it_to_the_surface_Å": {"Zn115": [1.98, 2.01, 2.13]}, "ligands'_bonds_to_metal_atoms_Å": ["Cl: Cl129–Zn115 2.73, Cl129–Zn118 2.23", "Cl: Cl131–Zn115 2.35, Cl131–Zn116 2.36"], "rise_from_its_starting_place_Å": 0.56, "bader_charges_e": {"Zn115": 1.3, "Cl129": -0.65, "Cl131": -0.62, "sum over the ligands": -1.27}, "gap_eV": {"r²SCAN+rVV10": 1.3, "HSE06-D3(BJ)": 2.59}, "dipole_e_Å": -0.31}, {"state": "the surface with 2 Cl and 1 py on its Zn atom and 2 H on its O atoms", "formula": "Zn₆₄C₅H₇NO₆₄Cl₂", "other_starts_relaxed_by_dft_lie_higher_by_eV": [0.04, 0.04, 0.43, 0.59, 0.63], "bonded_neighbours_Å": {"Zn115": "O125 1.93, N133 2.04, Cl131 2.31, Cl130 2.32", "H129": "O123 0.97", "H132": "O128 0.96"}, "bonds_that_tie_it_to_the_surface_Å": {"Zn115": [1.93]}, "ligands'_bonds_to_metal_atoms_Å": ["Cl: Cl130–Zn115 2.32, Cl130–Zn120 2.36", "Cl: Cl131–Zn115 2.31, Cl131–Zn117 2.39", "py: N133–Zn115 2.04"], "rise_from_its_starting_place_Å": 2.13, "bader_charges_e": {"Zn115": 1.23, "Cl130": -0.64, "Cl131": -0.64, "N133": -1.32, "sum over the ligands": -1.15}, "gap_eV": {"r²SCAN+rVV10": 1.3, "HSE06-D3(BJ)": 2.6}, "band_edges_from_the_vacuum_eV": {"r²SCAN+rVV10": {"highest_filled": -5.14, "lowest_empty": -3.83}, "HSE06-D3(BJ)": {"highest_filled": -5.96, "lowest_empty": -3.36}}, "dipole_e_Å": 0.57, "positions_Å": "Zn115 -5.10 1.87 17.09; Zn117 -7.39 2.70 15.31; Zn120 -3.15 -0.02 15.25; O123 -2.50 7.25 15.28; O125 -5.68 1.70 15.26; O128 -1.43 -1.01 15.31; H129 -3.32 7.77 15.16; Cl130 -4.04 -0.17 17.42; Cl131 -7.12 2.81 17.68; H132 -1.17 -1.22 16.22; N133 -3.58 3.08 17.74; C134 -3.84 4.38 17.90; C135 -2.83 5.33 18.01; C136 -1.51 4.92 17.91; C137 -1.24 3.56 17.74; C138 -2.30 2.68 17.67; H139 -4.88 4.66 17.95; H140 -3.09 6.37 18.12; H141 -0.71 5.64 17.97; H142 -0.22 3.19 17.66; H143 -2.14 1.61 17.57"}, {"state": "pyridine", "formula": "C₅H₅N", "bader_charges_e": {"N1": -1.24}}, {"state": "the surface without its Zn atom and with 2 H in its place", "formula": "Zn₆₃H₂O₆₄", "other_starts_relaxed_by_dft_lie_higher_by_eV": [0.09, 0.2], "bonded_neighbours_Å": {"H128": "O122 0.96", "H129": "O110 0.98", "O107": "Zn115 1.88, Zn104 1.93, Zn83 1.93", "O110": "H129 0.98, Zn117 1.96, Zn103 2.04, Zn86 2.06", "O122": "H128 0.96, Zn102 1.93, Zn99 1.94"}, "gap_eV": {"r²SCAN+rVV10": 1.29, "HSE06-D3(BJ)": 2.58}, "dipole_e_Å": 0.09, "positions_Å": "O107 -3.80 9.80 14.37; O110 -5.43 7.28 14.33; O122 -2.07 6.98 15.39; H128 -2.56 7.30 16.15; H129 -4.73 7.89 14.66"}, {"state": "ZnCl₂(py)", "formula": "ZnC₅H₅NCl₂", "bonded_neighbours_Å": {"Zn1": "N4 2.05, Cl2 2.13, Cl3 2.13"}, "bader_charges_e": {"Zn1": 1.14, "Cl2": -0.64, "Cl3": -0.64, "N4": -1.34}, "homo_lumo_gap_eV": {"r²SCAN+rVV10": 3.89, "HSE06-D3(BJ)": 4.94}, "positions_Å": "Zn1 9.90 7.43 9.01; Cl2 11.64 7.21 7.79; Cl3 8.77 6.49 10.54; N4 8.99 9.20 8.52; C5 9.51 9.98 7.57; C6 8.93 11.19 7.21; C7 7.77 11.59 7.87; C8 7.23 10.77 8.85; C9 7.87 9.58 9.15; H10 10.42 9.61 7.10; H11 9.37 11.80 6.44; H12 7.29 12.52 7.61; H13 6.33 11.04 9.38; H14 7.51 8.89 9.91"}, {"state": "HCl", "formula": "HCl", "bonded_neighbours_Å": {"H1": "Cl2 1.28"}, "bader_charges_e": {"H1": 0.29, "Cl2": -0.29}}, {"state": "H₂O", "formula": "H₂O", "bonded_neighbours_Å": {"H1": "O2 0.96"}, "bader_charges_e": {"H1": 0.57, "O2": -1.14}}]}, "run_times": ["r²SCAN+rVV10 relaxation in our DFT code, with the learned potential PET-MAD choosing the steps, 17 runs (128 to 143 atoms): 30 to 210 s each on 16 vCPUs (AMD EPYC, Intel Xeon).", "r²SCAN+rVV10 single point in our DFT code, with a search for lower electronic states, 17 runs (128 to 143 atoms): 63 to 399 s each on 16 vCPUs (AMD EPYC, Intel Xeon).", "search for low forms with the learned potential PET-MAD and D3(BJ), 17 runs (129 to 156 atoms): 736 to 4,047 s each on 16 vCPUs (AMD EPYC, Intel Xeon).", "search for low forms with the learned potential PET-MAD and D3(BJ), 3 runs (128 to 129 atoms): 1,437 to 2,413 s each on 32 vCPUs (AMD EPYC).", "rev-vdW-DF2 single point in our DFT code, with a search for lower electronic states, 5 runs (128 to 143 atoms): 40 to 276 s each on 16 vCPUs (AMD EPYC, Intel Xeon).", "RPBE single point in our DFT code, with a search for lower electronic states, 5 runs (128 to 143 atoms): 31 to 68 s each on 16 vCPUs (AMD EPYC).", "HSE06-D3(BJ) single point in our DFT code, with a search for lower electronic states, 3 runs (128 to 132 atoms): 13 to 17 s each on one H200.", "ωB97M-V single point in our DFT code, with a search for lower electronic states (128 atoms): 30 s on one H100.", "ωB97M-V single point in our DFT code, with a search for lower electronic states, 3 runs (129 to 132 atoms): 30 to 36 s each on one H200.", "HSE06-D3(BJ) single point in our DFT code, with a search for lower electronic states (143 atoms): 316 s on 16 vCPUs (AMD EPYC).", "ωB97M-V single point in our DFT code, with a search for lower electronic states (143 atoms): 2,107 s on 16 vCPUs (Intel Xeon).", "search for a molecule's low forms with the learned potential OrbMol-v2, 4 runs (2 to 14 atoms): 8 to 45 s each on 8 vCPUs (AMD EPYC, Intel Xeon).", "r²SCAN+rVV10 relaxation of a molecule in our DFT code, with the learned potential OrbMol-v2 choosing the steps, 4 runs (2 to 14 atoms): 13 to 208 s each on 16 vCPUs (AMD EPYC).", "r²SCAN+rVV10 single point of a molecule in our DFT code, with a search for lower electronic states, 3 runs (2 to 11 atoms): 32 to 74 s each on 8 vCPUs (AMD EPYC).", "rev-vdW-DF2 single point of a molecule in our DFT code, with a search for lower electronic states, 3 runs (2 to 11 atoms): 18 to 30 s each on 8 vCPUs (AMD EPYC).", "RPBE single point of a molecule in our DFT code, with a search for lower electronic states, 3 runs (2 to 11 atoms): 9 to 16 s each on 8 vCPUs (AMD EPYC).", "HSE06-D3(BJ) single point of a molecule in our DFT code, with a search for lower electronic states, 3 runs (2 to 11 atoms): 17 to 37 s each on 8 vCPUs (AMD EPYC).", "ωB97M-V single point of a molecule in our DFT code, with a search for lower electronic states, 3 runs (2 to 11 atoms): 60 to 92 s each on 8 vCPUs (AMD EPYC).", "HSE06-D3(BJ) single point in our DFT code, with a search for lower electronic states (129 atoms): 26 s on one H100.", "r²SCAN+rVV10 single point of a molecule in our DFT code, with a search for lower electronic states (14 atoms): 96 s on 16 vCPUs (AMD EPYC).", "rev-vdW-DF2 single point of a molecule in our DFT code, with a search for lower electronic states (14 atoms): 41 s on 16 vCPUs (Intel Xeon).", "RPBE single point of a molecule in our DFT code, with a search for lower electronic states (14 atoms): 23 s on 16 vCPUs (AMD EPYC).", "HSE06-D3(BJ) single point of a molecule in our DFT code, with a search for lower electronic states (14 atoms): 11 s on one H200.", "ωB97M-V single point of a molecule in our DFT code, with a search for lower electronic states (14 atoms): 17 s on one H200.", "r²SCAN+rVV10 single point of the bulk crystal in our DFT code, with a search for lower electronic states (4 atoms): 4 s on 16 vCPUs (AMD EPYC).", "rev-vdW-DF2 single point of the bulk crystal in our DFT code, with a search for lower electronic states (4 atoms): 4 s on 16 vCPUs (AMD EPYC).", "RPBE single point of the bulk crystal in our DFT code, with a search for lower electronic states (4 atoms): 4 s on 16 vCPUs (AMD EPYC).", "HSE06-D3(BJ) single point of the bulk crystal in our DFT code, with a search for lower electronic states (4 atoms): 14 s on one H200.", "ωB97M-V single point of the bulk crystal in our DFT code, with a search for lower electronic states (4 atoms): 14 s on one H100."]}